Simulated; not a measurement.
{"formula": "Mn2N", "space_group": "Cmcm", "property": "electric field gradients and quadrupole couplings", "method": {"name": "r²SCAN", "program": "dft", "known_error": "In our tests on 74 crystals, none a known magnet or with a U, 83 quadrupole couplings lay typically 10% from the measured ones, but small ones can be far off, and in four salts with nearly degenerate d orbitals Fe's Mössbauer splittings were mostly 1.6 to 3 times too large."}, "notes": ["The gradients are for atoms at rest. Vzz is the tensor's principal value of largest size. A coupling is the size of eQVzz/h, for the isotope's tabulated quadrupole moment Q (Stone, IAEA, INDC(NDS)-0833, 2021).", "The gradients are those of the magnetic state, whose order, uneven filling of the orbitals or slight distortion can give a site a gradient or an asymmetry that the structure's symmetry forbids. Where it makes a site's atoms differ, the largest is given. An NQR line leaves out the hyperfine field of that order, which would split it.", "The remaining notes are on the crystal's structure and ground state.", "r²SCAN can give a metal moments that are too large, or that the real one lacks, and can choose the wrong order.", "r²SCAN's large moments on Mn made several metals' volumes over 5% too large in our tests."], "caution": "Some of these results are doubtful; see the notes after them.", "values": {"sites": {"Mn": {"Vzz_1e21_V_per_m2": -2.65, "asymmetry": 0.32, "Vzz_axis": "at 44° to its shortest bond (to N)", "isotope": "55Mn", "quadrupole_coupling_size_MHz": 21.2, "highest_NQR_line_MHz": 6.23}, "N": {"Vzz_1e21_V_per_m2": -1.92, "asymmetry": 0.92, "isotope": "14N", "quadrupole_coupling_size_MHz": 0.948, "highest_NQR_line_MHz": 0.929}}}, "structure": {"cell": {"a": 2.973, "b": 4.792, "c": 9.333}, "sites": [["Mn", "8f", 0, 0.1882, 0.1165], ["N", "4c", 0, 0.5188, 0.25]], "relaxed_in": "r²SCAN", "starting_structure": "a calculated one from the Alexandria database"}, "ground_state": {"method": "r²SCAN", "program": "dft", "energy_above_hull_meV_per_atom": 61, "magnetic_order": "antiferromagnetic"}, "notes_on_the_results": {"notes": ["By Löwdin's projections, Mn's d orbitals hold 5.50 electrons, and dxy + dx²−y² − (dxz + dyz)/2 − dz² is −0.03, with z along the axis of Vzz. These counts move charge from anions to cations, so they compare only between sites with like neighbours, and to about 0.03 electron. A positive imbalance makes Vzz more positive, but uneven p orbitals, which aren't counted, often outweigh it.", "At N, a coarser mesh of k-points may change the gradient by up to a quarter, or by 0.04 × 10²¹ V/m² where it is small.", "Where the asymmetry is near 1, Vzz's sign and axis say little.", "The remaining notes are on the crystal's structure and ground state.", "The crystal's relaxation began in space group P6_3/mmc with 6 atoms in the primitive cell, and didn't keep that symmetry.", "Another structure of this formula, one built by analogy in space group P4_2/mnm, lies 56 meV per atom below the crystal.", "Another structure of this formula, one from the Materials Project in space group Pbcn, lies 24 meV per atom below the crystal.", "The ground state's bands, in r²SCAN, touch or overlap only slightly, and that functional can close a real gap."]}, "run_times": {"this_property": ["r²SCAN single point with electric field gradients, 2 runs (12 atoms, spin-polarised): 1.9 min (672 k-points) and 2.8 min (1,350 k-points) on 4 vCPUs (Intel Xeon).", "r²SCAN single point (12 atoms, 672 k-points, spin-polarised): 54 s on 4 vCPUs (Intel Xeon).", "Together these used 22 vCPU-minutes."]}}